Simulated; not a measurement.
{"formula": "CaCr2(PO4)2", "space_group": "P-1", "property": "effective masses", "method": {"name": "r²SCAN+U without spin–orbit coupling or phonons, as the bare bands' conductivity masses, averaged over each edge's carriers at 300 K", "program": "The DFT code and BoltzTraP2 26.3.1"}, "notes": ["A carrier's mass is the harmonic mean over directions.", "The distance to the next band is the least at one k-point, among the states within 0.1 eV of the edge.", "The moments are held in their order, which a real crystal may have lost at 300 K. Another order, even of nearly the same energy, can halve or double a heavy mass.", "Values are capped at 50 mₑ. A heavier mass is only rough, and the interpolation's noise can make it far too light.", "These masses can depend strongly on the U, and with the same U two codes differed by a quarter in one of our tests. Real carriers in such a crystal may hop as small polarons, which are left out.", "The remaining notes are on the crystal's structure and ground state.", "In our tests on oxides, the gap in r²SCAN with a U missed measured ones by 0.5 eV on average, and was about as often too wide as too narrow.", "r²SCAN+U can choose the wrong magnetic order, or give one to a crystal that really has none.", "With a U, an order of the d orbitals can distort a crystal far more than it really does."], "caution": "Some of these results are doubtful; see the notes after them.", "values": {"electron_mass_mₑ": 34, "electron_masses_by_direction_mₑ": {"at 7° from [1−10]": 18, "at 26° from [11−1]": 38, "at 26° from [111]": "over 50"}, "electron_density_of_states_mass_mₑ": 9.9, "effective_density_of_conduction_states_at_300_K_per_cm3": 7.9e+20, "distance_to_the_next_conduction_band_of_its_spin_eV": 0.01, "hole_mass_mₑ": "over 50", "hole_masses_by_direction_mₑ": {"at 29° from [110]": "over 50", "at 26° from [1−10]": "over 50", "at 14° from [011]": "over 50"}, "hole_density_of_states_mass_mₑ": 12, "effective_density_of_valence_states_at_300_K_per_cm3": 1.1e+21, "distance_to_the_next_valence_band_of_its_spin_eV": 0.02}, "structure": {"cell": {"a": 5, "b": 9.129, "c": 14.685, "alpha": 90.59, "beta": 97.26, "gamma": 105.33}, "sites": [["Ca", "2i", 0.1692, 0.3379, 0.1369], ["Ca", "2i", 0.277, 0.8296, 0.6355], ["Cr", "1a", 0, 0, 0], ["Cr", "1g", 0, 0.5, 0.5], ["Cr", "2i", 0.3904, 0.2316, 0.5354], ["Cr", "2i", 0.3942, 0.7388, 0.0394], ["Cr", "2i", 0.4268, 0.7438, 0.2441], ["P", "2i", 0.1287, 0.9224, 0.3925], ["P", "2i", 0.2054, 0.4381, 0.8904], ["P", "2i", 0.3985, 0.4372, 0.3657], ["P", "2i", 0.4262, 0.9302, 0.8682], ["O", "2i", 0.0227, 0.5591, 0.1876], ["O", "2i", 0.0939, 0.3372, 0.9678], ["O", "2i", 0.1021, 0.3948, 0.3941], ["O", "2i", 0.1661, 0.8145, 0.4698], ["O", "2i", 0.187, 0.0814, 0.6238], ["O", "2i", 0.2388, 0.8819, 0.3062], ["O", "2i", 0.24, 0.8385, 0.7875], ["O", "2i", 0.2623, 0.8915, 0.9535], ["O", "2i", 0.2896, 0.0899, 0.4217], ["O", "2i", 0.2899, 0.1061, 0.1065], ["O", "2i", 0.3418, 0.6042, 0.9269], ["O", "2i", 0.4052, 0.6057, 0.552], ["O", "2i", 0.4141, 0.3475, 0.2811], ["O", "2i", 0.4539, 0.3845, 0.8584], ["O", "2i", 0.4824, 0.1031, 0.8564], ["O", "2i", 0.497, 0.6116, 0.3563]], "relaxed_in": "r²SCAN+U (U = 1 eV on Cr)", "starting_structure": "a calculated one from the Materials Project"}, "ground_state": {"method": "r²SCAN+U", "program": "dft", "energy_above_hull_meV_per_atom": 41, "magnetic_order": "antiferromagnetic"}, "notes_on_the_results": {"notes": ["Electrons: 17.5 mₑ at 7° from [1−10], 37.6 at 26° from [11−1] and 180 at 26° from [111], with a harmonic mean of 33.6. Their density-of-states mass, with all bands and valleys, is 9.95 mₑ. At the edge's own wavevector, the next band of its spin lies 0.10 eV higher. Among the states within 0.1 eV of the edge, that vertical distance falls to about 0.01 eV.", "Holes: 58 mₑ at 29° from [110], 100 at 26° from [1−10] and 210 at 14° from [011], with a harmonic mean of 94. Their density-of-states mass, with all bands and valleys, is 12.4 mₑ. At the edge's own wavevector, the next band of its spin lies 0.05 eV lower. Among the states within 0.1 eV of the edge, that vertical distance falls to about 0.02 eV.", "The gap of these bands, 2.04 eV, is well under HSE06's, 3.91, but HSE06 can overstate the gaps of such compounds, so either may be the nearer.", "The magnetic cell is twice as large as the crystal's primitive cell. That folds the bands, so the next band can be the same one, brought from another wavevector.", "The interpolation failed our checks on a uniform k-mesh of 48 points, so these masses are from one of 120, with any finer points near the band edges.", "The remaining notes are on the crystal's structure and ground state.", "The crystal's relaxation began in space group C2/c with 52 atoms in the primitive cell, and didn't keep that symmetry."], "on_the_method": {"known_error": "We have no test on magnets or on bands as narrow as its electrons' and holes', whose masses depend strongly on the functional and the U, and whose real carriers often hop as small polarons."}}, "run_times": {"this_property": ["r²SCAN+U single point with band energies, 14 runs (104 atoms, 50 k-points, spin-polarised): from 4.5 min (bands at 26 k-points) to 16 min (bands at 160 k-points) on 16 vCPUs (AMD EPYC), summing to 2.8 h.", "BoltzTraP2, band interpolation and Boltzmann transport, 2 runs (104 atoms, 26 bands): 6 s (53 irreducible k-points) and 10 s (502 irreducible k-points) on 4 vCPUs (Intel Xeon).", "Together these used 45 vCPU-hours."]}}